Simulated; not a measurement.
{"formula": "YAg3In2", "space_group": "C2/m", "property": "Bader charges", "method": {"name": "r²SCAN, with Bader's analysis of the density", "program": "our DFT code", "known_error": "In our tests on over 100 crystals, our DFT code's and VASP's mean charges of an element differed by 0.01 e in the median, and by about 0.3 e at most, in perchlorates, where our DFT code's match a calculation with all the electrons."}, "notes": ["Sites are numbered by element in the order of the structure's list, and are given only where an element's atoms differ by 0.05 e or more.", "A Bader charge is not an oxidation state: in a salt it's usually smaller, and in an alloy it also counts how the atoms share the space.", "Our own script averages the atoms' charges, and gives any maximum of the density on a bond between two like atoms of a non-metal or metalloid to those atoms.", "Electrons between the atoms, as in an electride, count as an atom's unless the density has a maximum there."], "structure": {"cell": {"a": 17.125, "b": 4.598, "c": 6.727, "beta": 104.5}, "sites": [["Y", "4i", 0.1163, 0, 0.156], ["Ag", "4i", 0.0712, 0, 0.6628], ["Ag", "4i", 0.3045, 0, 0.0801], ["Ag", "4i", 0.371, 0, 0.5049], ["In", "4i", 0.2339, 0, 0.6595], ["In", "4i", 0.4829, 0, 0.2]], "relaxed_in": "r²SCAN", "starting_structure": "a calculated one from the Alexandria database"}, "values": {"mean_charges_e": {"Y": 1.67, "Ag": -0.49, "In": -0.1}, "charges_of_unlike_sites_e": {"Ag1": -0.42, "Ag2": -0.49, "Ag3": -0.57, "In1": 0.03, "In2": -0.23}, "mean_basin_volumes_Å3": {"Y": 17.6, "Ag": 21.5, "In": 23.1}}, "ground_state": {"method": "r²SCAN", "program": "our DFT code", "energy_above_hull_meV_per_atom": 32, "magnetic_order": "none"}, "run_times": {"this_property": ["Our DFT code, r²SCAN single point with Bader charges (12 atoms, 405 k-points): 31 s on 16 vCPUs (Intel Xeon)."]}}